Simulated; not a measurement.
{"formula": "P", "space_group": "Cmce", "property": "dilute substitutional solute", "of": {"solute": "Al"}, "method": {"name": "r²SCAN+rVV10 supercell, relaxed in a fixed cell and corrected for its strain", "program": "dft", "known_error": "In pure non-magnetic metals, plain r²SCAN missed 22 measured heats of solution by 0.13 eV on average and up to 0.5, 32 changes of volume by 0.6 Å³ and up to 3.8, with transition metals' the worst, and 18 bindings with a vacancy by 0.07 eV and up to 0.2, and all three heats at saturation were 0.3 to 0.7 eV too high."}, "notes": ["One atom of Al took the place of one of P in a supercell of 48 atoms that repeats every 9.9 Å, and the atoms were relaxed in the fixed cell.", "No site between the atoms was calculated. Each relaxation kept its starting symmetry, so a lower form with less would have been missed. Zero-point motion and the entropy of vibrations are left out."], "caution": "Some of these results are doubtful; see the notes after them.", "structure": {"cell": {"a": 3.302, "b": 10.695, "c": 4.467}, "sites": [["P", "8f", 0, 0.0991, 0.0851]], "relaxed_in": "r²SCAN+rVV10", "starting_structure": "a measured one from the Crystallography Open Database"}, "values": {"replaces": "P", "heat_of_solution_from_its_element_eV": 0.33, "heat_of_solution_at_saturation_eV": 1.79, "change_of_volume_Å3_per_solute_atom": 2.8, "strongest_binding_with_a_neighbouring_vacancy_eV": null}, "ground_state": {"method": "r²SCAN+rVV10", "program": "dft", "energy_above_hull_meV_per_atom": 0, "magnetic_order": "none"}, "notes_on_the_results": {"notes": ["With a vacancy of P at 2.21 Å, a check fails. The electrons or holes that it frees crowd the bands of so small a supercell, which can make its energy far too high. So any figure below for the binding energy is only as calculated, and doesn't count as a value.", "Its heat of solution is 0.33 eV, counted from fcc Al (space group Fm-3m). At saturation the heat is 1.79 eV, with a chemical potential, counted from the element at 0 K, of −1.46 eV for Al, in equilibrium with solid AlP from the Materials Project. The higher that is, the less dissolves.", "Relaxing moves the nearest atoms: 3 P by 0.03 to 0.26 Å outwards. By the cell's stress and the host's bulk modulus, each atom of Al would swell the crystal by 2.8 Å³, or 14% of a mean atom's volume. No moment was put on the solute.", "Its binding energy with a vacancy of P at 2.21 Å is 1.56 eV, so they attract. There the Al moves 1.11 Å towards the empty site, which is 50% of the way. With other neighbours it is 1.41 eV for P at 2.25 Å. Each is counted from the solute and the vacancy in cells of their own, with every cell corrected for its strain.", "Only the neutral solute was calculated. The host's bands only touch or overlap slightly, so the real crystal may have a gap, and a charged solute may then cost less.", "The remaining notes are on the crystal's structure and ground state.", "The ground state's bands, in r²SCAN+rVV10, touch or overlap only slightly, and that functional can close a real gap."]}, "run_times": {"this_property": ["Choice of a supercell: 2 s on 16 vCPUs (Intel Xeon).", "r²SCAN+rVV10 single point, 3 runs (4 atoms, 1,728 k-points): 8 to 9 s each on 4 vCPUs (AMD EPYC), summing to 26 s.", "r²SCAN+rVV10 single point, 4 runs (144 k-points): from 47 s to 1.8 min (both of those: 47 atoms) on 16 vCPUs (AMD EPYC), summing to 4.6 min.", "r²SCAN+rVV10 relaxation in a fixed cell, 8 runs (16 k-points): from 14 s (48 atoms, 5 steps) to 40 s (47 atoms, 10 steps) on 16 vCPUs (AMD EPYC), summing to 3.2 min.", "Together these used 2.1 vCPU-hours.", "Its runs, timed or not, include those on the perfect crystal, but not any shared ones behind its elements' energies and its competing phases."]}}